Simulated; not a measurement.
{"material": "A free film of monoclinic (P2₁/c) Hf0.5Zr0.5O2 with (001) faces, 6 layers of cations thick, at -3% biaxial strain, bare", "series": ["A free film of monoclinic (P2₁/c) Hf0.5Zr0.5O2 with (001) faces, 6 layers of cations thick, bare. What changes is the strain.", "A free film of a compound in the phase monoclinic (P2₁/c) with (001) faces, 6 layers of cations thick, at -3% biaxial strain, bare. What changes is the compound.", "A free film of Hf0.5Zr0.5O2 with faces that come from the fluorite cube's {100}, 6 layers of cations thick, at -3% biaxial strain, bare. What changes is the phase and its face."], "method": "Plane-wave PAW DFT in VASP 6.6.1, with static nuclei and a 600 eV cutoff, on a neutral periodic film of Hf6Zr6O24 with 14 Å of vacuum and a dipole correction. It was cut from the crystal's r²SCAN+rVV10 structure (indexed on a cell of 5.109, 5.208 and 5.269 Å at 90.0°, 99.2° and 90.0°), with a face of 4.955 × 5.051 Å at 90.0°. Hf and Zr fill alternate planes, which cross the film. Energies are on a 2×2 k-mesh that is shifted off Γ. Levels are on a 2×2 one with Γ, which can miss a band's edge, and so are HSE06's energies, as differences from r²SCAN+rVV10's. One-shot HSE06 is HSE06's energy and levels on r²SCAN+rVV10's orbitals, without self-consistency. There is no vibrational energy, substrate or electrode. The learned potential PET-MAD, with an electrostatic term of ours, relaxed 354 arrangements of a face on 1 cut between the layers of cations, with the inside held, and then 10 whole films. It also relaxed 6 starts made from the forms that like films take at another thickness or strain, in a smaller cell or in a like compound, or from its own with Hf and Zr exchanged. With steps from PET-MAD, r²SCAN+rVV10 relaxed 1 structure. No larger cell was searched, and no other phase unless this film or a like one fell into it. Every atom was free, with no symmetry. The other functionals' values are single points on that structure and on its crystal's. By our own marks, a film keeps its phase if at most a twentieth of its middle layers' bonds break, as few are new, and as vectors they lie within 0.42 Å of the crystal's on average. A bond that moves by over 1.2 Å counts as broken.", "known_errors": ["r²SCAN+rVV10's bare surface energies, as means over Wulff shapes, against 17 measured on oxides, nearly all by calorimetry on powders: 28% off on average (our mark is 25%), and 7 are too large in size; the changes between them are 79% off (mark 50%), and 37 of 49 go the right way. This missed our marks. The measurements disagree too: monoclinic ZrO2 has 3.45 J/m² by its heat of solution (Radha et al., 2009), and 1.93 by that of adsorbing water (Drazin and Castro, 2015).", "r²SCAN+rVV10's shifts of the outer atoms, against 18 from diffraction on TiO2, Al2O3, MgO and ZnO: 64% off on average (our mark is 40%), and 12 are too large in size; 16 of 18 have the right sign. This missed our marks.", "The crystals' ionisation energies in HSE06, one-shot or self-consistent, against 9 from photoemission on oxides and GaN: 7% off on average (our mark is 10%), and 3 are too large in size; the changes between them are 71% off (mark 50%), and 24 of 27 go the right way. This missed our marks.", "A search with twice the effort, from another seed, found a lower form, by over 0.02 J/m², in 0 of 40 bare films that keep their phase. The largest gain was 0.00 J/m², or 0% of their mean surface energy.", "The records give the forms so found, but a film with no such start may have missed as much.", "In PBEsol, Quantum ESPRESSO's energies for each area differ from VASP's by 1.1% on average, in 82 of our bare films.", "On average over the 306 of our bare Hf0.5Zr0.5O2 films that had both, one-shot HSE06 differs from self-consistent HSE06 by 0.2% in the energy for each area, +0.05 eV (+0.6%) in the ionisation energy and +0.13 eV (+2.4%) in the gap."], "thickness_at_the_crystal's_density_nm": 1.62, "r²SCAN+rVV10_phase": "Of the 42 bonds that its middle has as cut, it has broken 0, and it has made 0 new. As vectors they lie 0.10 Å from the crystal's. The coordination there is 6.4. So it keeps its phase.", "energies": {"about": "The film's energy over that of its crystal under the same strain, for the area of its two faces, so it's their mean.", "surface_energy_J_per_m2": {"r²SCAN+rVV10": 1.761, "r²SCAN": 1.509, "PBEsol": 1.473, "LDA": 1.779, "one-shot HSE06": 1.394, "HSE06": 1.392, "spread_as_percent_of_the_main_value": 22}, "the_compound's_usual_phase": "monoclinic (P2₁/c)", "the_film's_energy_over_that_phase's_crystal_meV_per_cation": {"r²SCAN+rVV10": 545.7, "r²SCAN": 487.4, "PBEsol": 461.9, "LDA": 509.4, "one-shot HSE06": 442.3, "HSE06": 441.7}, "its_own_crystal's_part_of_that_meV_per_cation": {"r²SCAN+rVV10": 87.1, "r²SCAN": 94.4, "PBEsol": 78.2, "LDA": 46.0, "one-shot HSE06": 79.4, "HSE06": 79.2}}, "r²SCAN+rVV10_stress": {"about": "The film's stress beyond its crystal's, as the mean of its two faces. It's positive where a face would shrink, and x is along the cell's first axis.", "surface_stress_N_per_m": {"xx": 4.23, "yy": 5.48, "xy": 5.32}, "the_crystal's_own_GPa": {"xx": -14.09, "yy": -12.15, "xy": 0.01}}, "levels_eV": {"the_top's_vacuum_over_the_bottom's": {"r²SCAN+rVV10": 0.11, "r²SCAN": 0.11, "PBEsol": 0.1, "LDA": 0.09, "HSE06": 0.1}, "about_the_edges": "Against the vacuum beside each face. The film's own edges are its last filled and first empty levels, wherever in the film they lie. The crystal's edges are those of the bulk, placed by the mean potential at the middle layers' cations, so they leave out surface states and confinement.", "the_film's_own_edges": {"r²SCAN+rVV10": {"top": {"ionisation_energy": 7.64, "electron_affinity": 3.63}, "bottom": {"ionisation_energy": 7.53, "electron_affinity": 3.52}, "gap": 4.0}, "one-shot HSE06": {"top": {"ionisation_energy": 8.41, "electron_affinity": 3.18}, "bottom": {"ionisation_energy": 8.3, "electron_affinity": 3.07}, "gap": 5.23}, "HSE06": {"top": {"ionisation_energy": 8.37, "electron_affinity": 3.24}, "bottom": {"ionisation_energy": 8.26, "electron_affinity": 3.14}, "gap": 5.12}}, "the_crystal's_edges": {"r²SCAN+rVV10": {"top": {"ionisation_energy": 8.06, "electron_affinity": 3.52}, "bottom": {"ionisation_energy": 7.95, "electron_affinity": 3.41}, "gap": 4.54}, "one-shot HSE06": {"top": {"ionisation_energy": 8.79, "electron_affinity": 3.06}, "bottom": {"ionisation_energy": 8.68, "electron_affinity": 2.95}, "gap": 5.73}, "HSE06": {"top": {"ionisation_energy": 8.78, "electron_affinity": 3.13}, "bottom": {"ionisation_energy": 8.68, "electron_affinity": 3.03}, "gap": 5.65}}}, "r²SCAN+rVV10_structure": {"about": "Coordinations are Hoppe's effective ones, with their weighted bond lengths. An anion's charge is Bader's, with its hydrogens'. A face's anions are those down to 1.2 Å under its outer layer of cations.", "space_group_within_0.05_A": "P1", "its_cut_leaves_two_like_faces": true, "the_crystal": {"coordination": 6.6, "bond_A": 2.106, "bader_charge_e": 2.65, "anions": ["4 O on 3 cations at 2.06 Å, -1.30 e", "4 O on 4 cations at 2.18 Å, -1.35 e"]}, "layers_of_cations_from_the_top": {"coordination": [4.8, 6.1, 6.4, 6.4, 6.1, 4.8], "bond_A": [2.038, 2.095, 2.102, 2.102, 2.093, 2.039], "bader_charge_e": [2.59, 2.65, 2.65, 2.65, 2.65, 2.58]}, "spacings_between_them_A": [2.715, 2.702, 2.697, 2.702, 2.705], "their_changes_from_the_crystal's_percent": [0.8, 0.4, 0.2, 0.3, 0.5], "each_face's_anions_and_any_foreign_ones_inside": {"top": ["2 O on 2 cations at 2.01 Å, -1.27 e", "1 O on 3 cations at 2.05 Å, -1.28 e", "1 O on 4 cations at 2.22 Å, -1.36 e"], "bottom": ["2 O on 2 cations at 2.01 Å, -1.27 e", "1 O on 3 cations at 2.06 Å, -1.28 e", "1 O on 4 cations at 2.22 Å, -1.35 e"]}, "cell_A": [[4.955, 0.0, 0.0], [0.0, 5.051, 0.0], [0.0, 0.0, 29.6]], "fractional_positions": {"O": "0.4373 0.7126 0.7633; 0.9822 0.2120 0.7560; 0.9224 0.7224 0.7033; 0.5135 0.2545 0.6927; 0.4364 0.7590 0.6739; 0.0388 0.2938 0.6622; 0.9765 0.7958 0.6128; 0.5850 0.2524 0.5980; 0.4967 0.7472 0.5842; 0.1094 0.2104 0.5703; 0.0499 0.7042 0.5219; 0.6598 0.2466 0.5060; 0.5703 0.7522 0.4933; 0.1838 0.2899 0.4793; 0.1264 0.7957 0.4304; 0.7317 0.2575 0.4152; 0.6456 0.7529 0.4012; 0.2542 0.2159 0.3887; 0.1994 0.7085 0.3375; 0.7861 0.2368 0.3257; 0.7193 0.7391 0.3068; 0.3040 0.2734 0.2983; 0.2611 0.7871 0.2439; 0.7944 0.2738 0.2367", "Zr": "0.6821 0.9698 0.7333; 0.7307 0.5378 0.6428; 0.8022 0.9616 0.5519; 0.8790 0.5390 0.4607; 0.9566 0.9636 0.3689; 0.0236 0.5220 0.2745", "Hf": "0.2108 0.4756 0.7238; 0.2820 0.0394 0.6308; 0.3591 0.4609 0.5391; 0.4350 0.0412 0.4481; 0.5031 0.4646 0.3573; 0.5503 0.0293 0.2690"}}, "run_times": ["a crystal's r²SCAN+rVV10 relaxation in VASP, with steps from PET-MAD, 2 runs (12 atoms): 255 to 263 s each on 16 vCPUs (AMD EPYC).", "a crystal's r²SCAN+rVV10 relaxation in VASP, with steps from PET-MAD (12 atoms): 1,511 s on 8 vCPUs (Intel Xeon).", "a search of the faces with the learned potential PET-MAD, 2 runs (36 atoms): 94 to 142 s each on 16 vCPUs (Intel Xeon).", "a film's r²SCAN+rVV10 relaxation in VASP, with steps from PET-MAD (36 atoms): 493 s on 16 vCPUs (AMD EPYC).", "relaxations with the learned potential PET-MAD (36 atoms): 45 s on 8 vCPUs (AMD EPYC).", "a film's single points in VASP, in r²SCAN+rVV10, r²SCAN, PBEsol and the LDA, with Bader's charges by critic2 (36 atoms): 664 s on 16 vCPUs (AMD EPYC).", "a film's one-shot HSE06 single point in VASP, after one in r²SCAN+rVV10 (36 atoms): 359 s on 16 vCPUs (AMD EPYC).", "a film's HSE06 single point in VASP, after one in r²SCAN+rVV10 (36 atoms): 2,492 s on 32 vCPUs (AMD EPYC).", "a crystal's single points in VASP, in r²SCAN+rVV10, r²SCAN, PBEsol and the LDA, with Bader's charges by critic2, 2 runs (12 atoms): 182 to 230 s each on 8 vCPUs (AMD EPYC, Intel Xeon).", "a crystal's one-shot HSE06 single point in VASP, after one in r²SCAN+rVV10, 4 runs (12 atoms): 115 to 210 s each on 8 vCPUs (AMD EPYC).", "a crystal's HSE06 single point in VASP, after one in r²SCAN+rVV10, 2 runs (12 atoms): 619 to 672 s each on 16 vCPUs (Intel Xeon).", "a crystal's single points in VASP, in r²SCAN+rVV10, r²SCAN, PBEsol and the LDA, with Bader's charges by critic2, 2 runs (12 atoms): 261 to 322 s each on 16 vCPUs (AMD EPYC).", "a crystal's HSE06 single point in VASP, after one in r²SCAN+rVV10, 2 runs (12 atoms): 861 to 929 s each on 32 vCPUs (AMD EPYC)."]}